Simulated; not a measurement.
{"formula": "Ni7GeSb2", "space_group": "I4/mmm", "property": "relaxed structure and formation energy", "method": {"name": "r²SCAN", "program": "dft", "known_error": "On compounds other than oxides and halides in our tests, it missed measured formation enthalpies by 0.06 eV per atom and volumes by 1.6% on average. Its competing phases and elements may have used any of our builds. Put on one zero, their energies agreed within 0.13 meV per atom in nine of ten, but about one magnetic run in fifty ended in another state."}, "notes": ["A learned potential took the relaxation's first steps, and DFT finished it. No distortion of lower symmetry was looked for, except any that an order of spins or orbitals brings, so the crystal may be unstable against one.", "The values with spin–orbit coupling rest on a further run, with no atom moved. All the others leave it out.", "The hull is built from a list of measured and predicted phases of these elements, in the same method. Most of those were relaxed by a learned potential and then loosely by DFT, which in a few left the potential's cell as it was.", "In our tests the cohesive energies of 22 transition metals missed by 0.4 eV per atom on average, and a compound carries its elements' errors in proportion.", "The states at the Fermi level are averaged over about 0.1 eV.", "A label such as Ni1 counts that element's sites, in the structure's order.", "The formation energy is relative to ferromagnetic fcc Ni, diamond Ge and rhombohedral Sb.", "Our list of phases has no other structure of this formula, so none was compared."], "values": {"formation_energy_eV_per_atom": -0.122, "energy_above_hull_meV_per_atom": 78, "cohesive_energy_eV_per_atom": 4.28, "band_gap_eV": 0.0, "states_at_fermi_level_per_eV_per_atom": 0.29, "unenhanced_sommerfeld_coefficient_mJ_per_K2_per_mol_of_atoms": 0.69, "density_g_per_cm3": 8.82, "volume_Å3_per_atom": 13.69, "magnetic_order": "none", "formation_energy_with_spin_orbit_eV_per_atom": -0.12, "band_gap_with_spin_orbit_eV": 0.0, "states_at_fermi_level_with_spin_orbit_per_eV_per_atom": 0.29, "dimensions_of_bonding": 3, "is_polar": false, "nearest_neighbours_Å": {"Ni–Ge": 2.47, "Ni–Ni": 2.47, "Ni–Sb": 2.54}, "neighbours": {"Ni1": "8 Ni at 2.47 Å and 4 Ge at 2.55 Å [cuboctahedron]", "Ni2": "4 Sb at 2.54 Å and 4 Ni at 2.55 Å", "Ni3": "6 Ni (2 at 2.47 and 4 at 2.55 Å), 2 Ge at 2.47 Å and 2 Sb at 2.54 Å", "Ge": "12 Ni (8 at 2.47 and 4 at 2.55 Å) [cuboctahedron]", "Sb": "8 Ni at 2.54 Å [distorted cube]"}, "shortest_distances_of_other_pairs_Å": {"Ge–Ge": 3.6, "Sb–Sb": 3.6}, "lowest_mixture_of_other_formulas": [{"formula": "Ni3Ge", "space_group": "Pm-3m", "share_of_atoms": 0.4, "formation_energy_eV_per_atom": -0.244, "structure_is_from": "the Materials Project"}, {"formula": "NiSb", "space_group": "P6_3/mmc", "share_of_atoms": 0.4, "formation_energy_eV_per_atom": -0.255, "structure_is_from": "the Materials Project"}, {"formula": "Ni", "share_of_atoms": 0.2}], "energy_above_that_mixture_meV_per_atom": 78}, "structure": {"cell": {"a": 3.602, "c": 21.107}, "sites": [["Ni", "2a", 0, 0, 0], ["Ni", "4d", 0, 0.5, 0.25], ["Ni", "8g", 0, 0.5, 0.0798], ["Ge", "2b", 0, 0, 0.5], ["Sb", "4e", 0, 0, 0.165]], "relaxed_in": "r²SCAN", "before_relaxation": {"source": "a calculated one from the Alexandria database", "space_group": "I4/mmm", "cell": {"a": 3.628, "c": 21.466}, "sites": [["Ni", "2a", 0, 0, 0], ["Ni", "4d", 0, 0.5, 0.25], ["Ni", "8g", 0, 0.5, 0.0803], ["Ge", "2b", 0, 0, 0.5], ["Sb", "4e", 0, 0, 0.1651]]}}, "notes_on_the_results": {"notes": ["No lower state came from starting with parallel spins.", "Its electrons could fill whole bands, but these overlap the next by at least 1.07 eV."]}, "run_times": {"relaxation_and_ground_state": ["The learned potential PET-OMat, first guess at the structure, which DFT may not use (10 atoms): 14 s on 4 vCPUs (AMD EPYC).", "r²SCAN single point, 5 runs (10 atoms): from 15 s (256 k-points, light settings) to 30 s (675 k-points) on 4 vCPUs (Intel Xeon), summing to 2.1 min.", "r²SCAN relaxation (10 atoms, 288 k-points, 6 steps): 31 s on 4 vCPUs (Intel Xeon).", "r²SCAN relaxation (10 atoms, 675 k-points, 4 steps): 7 s on 16 vCPUs (AMD EPYC).", "r²SCAN single point with band energies (10 atoms, 324 k-points, bands at 157 k-points): 7 s on 16 vCPUs (AMD EPYC).", "r²SCAN single point with density of states (10 atoms, 144 k-points, 1,152-point k-mesh for the density of states): 33 s on 4 vCPUs (Intel Xeon).", "r²SCAN+SOC single point with density of states (10 atoms, 144 k-points, 1,152-point k-mesh for the density of states): 17 s on 16 vCPUs (AMD EPYC).", "Together these used 22 vCPU-minutes."]}}